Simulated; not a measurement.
{"formula": "K2PbVCl6", "space_group": "P-1", "property": "effective masses", "method": {"name": "r²SCAN+U+rVV10 without spin–orbit coupling or phonons, as the bare bands' conductivity masses, averaged over each edge's carriers at 300 K", "program": "The DFT code and BoltzTraP2 26.3.1"}, "notes": ["A carrier's mass is the harmonic mean over directions.", "The distance to the next band is the least at one k-point, among the states within 0.1 eV of the edge.", "Spin–orbit coupling on its heavy atoms can change the masses markedly.", "The moments are held in their order, which a real crystal may have lost at 300 K. Another order, even of nearly the same energy, can halve or double a heavy mass.", "Values are capped at 50 mₑ. A heavier mass is only rough, and the interpolation's noise can make it far too light.", "These masses can depend strongly on the U, and with the same U two codes differed by a quarter in one of our tests. Real carriers in such a crystal may hop as small polarons, which are left out.", "The remaining notes are on the crystal's structure and ground state.", "In our tests on five chlorides and bromides, the gap in r²SCAN with a U was up to 1.5 eV too narrow.", "With spin–orbit coupling a gap in r²SCAN+U+rVV10 is usually too narrow, so it needn't be nearer the real one than the gap without.", "r²SCAN+U+rVV10 can choose the wrong magnetic order, or give one to a crystal that really has none."], "caution": "Some of these results are doubtful; see the notes after them.", "structure": {"cell": {"a": 7.16, "b": 7.231, "c": 7.327, "alpha": 90.58, "beta": 118.34, "gamma": 119.2}, "sites": [["K", "2i", 0.4952, 0.2552, 0.7267], ["Pb", "1a", 0, 0, 0], ["V", "1g", 0, 0.5, 0.5], ["Cl", "2i", 0.0206, 0.8087, 0.3422], ["Cl", "2i", 0.0804, 0.7062, 0.8333], ["Cl", "2i", 0.4699, 0.6807, 0.6852]], "relaxed_in": "r²SCAN+U+rVV10 (U = 1 eV on V)", "starting_structure": "a calculated one from the Alexandria database"}, "values": {"electron_mass_mₑ": 2.5, "electron_masses_by_direction_mₑ": {"at 12° from the normal to the bc plane": 1.8, "at 10° from [011]": 2.8, "at 14° from [01−1]": 3.6}, "electron_density_of_states_mass_mₑ": 2.7, "effective_density_of_conduction_states_at_300_K_per_cm3": 1.1e+20, "distance_to_the_next_conduction_band_of_its_spin_eV": 0.0, "hole_mass_mₑ": 15, "hole_masses_by_direction_mₑ": {"at 3° from b": 7.2, "at 26° from a": 18, "at 5° from the normal to the ab plane": "over 50"}, "hole_density_of_states_mass_mₑ": 12, "effective_density_of_valence_states_at_300_K_per_cm3": 1e+21, "distance_to_the_next_valence_band_of_its_spin_eV": 0.0}, "ground_state": {"method": "r²SCAN+U+rVV10", "program": "dft", "energy_above_hull_meV_per_atom": 47, "magnetic_order": "antiferromagnetic", "kind_of_order_is_decided_in_this_method": false}, "notes_on_the_results": {"notes": ["Holes: 7.15 mₑ at 3° from b, 18.2 at 26° from a and 130 at 5° from the normal to the ab plane, with a harmonic mean of 14.8. Their density-of-states mass, with all bands and valleys, is 11.9 mₑ. At the edge's own wavevector, the next band of its spin lies 0.07 eV lower. Among the states within 0.1 eV of the edge, that vertical distance falls to zero.", "The magnetic cell is twice as large as the crystal's primitive cell. That folds the bands, so the next band can be the same one, brought from another wavevector.", "The remaining notes are on the crystal's structure and ground state.", "The magnetic order is undecided, since the lowest states are too close to rank with confidence. The spins lie 7.2 Å or more apart and hardly couple, so they would be paramagnetic at all but the lowest temperatures.", "The gap depends on the order: in r²SCAN+U+rVV10 and on the same k-points, another state, with a net moment of 3.0 μB per formula unit, has a gap that is 0.19 eV narrower."], "on_the_method": {"known_error": "We have no test on magnets or on bands as narrow as its holes', whose masses depend strongly on the functional and the U, and whose real carriers often hop as small polarons."}}, "run_times": {"this_property": ["r²SCAN+U+rVV10 single point with band energies, 5 runs (20 atoms, 72 k-points, spin-polarised): from 36 s (bands at 270 k-points) to 2.5 min (bands at 320 k-points) on 16 vCPUs, summing to 8.3 min.", "BoltzTraP2, band interpolation and Boltzmann transport (20 atoms, 14 bands, 586 irreducible k-points): 8 s on 4 vCPUs (AMD EPYC).", "Together these used 2.2 vCPU-hours."]}}